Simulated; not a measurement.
{"material": "amorphous SiO₂/largely crystalline HfO₂ with an oxide layer of Ti, at 10.9×10¹⁴ cations/cm²", "family": "thinner and thicker dipole layers between amorphous silica and largely crystalline hafnia", "design": {"dopant": "Ti", "codopant": null, "share": 50, "cations": 12}, "added_cations_1e14_per_cm2": {"Ti": 10.88}, "method": "Learned potentials made this structure. NEP89 quenched the two films, and PET-MAD relaxed them, and then, with every mass set to 25 u, melted the middle of the stack at 5000 K, held it at 3200 K for 4.5 ps, cooled it to 1400 K in 9 ps and then to 100 K, and relaxed it. r²SCAN at 500 eV (PAW, Γ point, dipole correction) then relaxed it for up to 12 steps, towards 0.12 eV/Å. Atoms tagged 0 stayed where the potentials put them, and those tagged 2 moved as one body. The undoped stacks' and crystalline oxides' values were calculated beforehand in the DFT code, with the same PAW files. A threshold shift is the vacuum step of a blank, which is the same stack with a layer of HfO₂, less this stack's. The blank's layer has as many cations as this one. What HSE06 adds to the blank is taken from a blank with eight. No cell was tested for whether bonds still join the silica to the hafnia.", "check_against_measurements": "At this dose the method failed its check. With La, Al and Y, mean shifts from the blank were 0.37 V off, where predicting no shift gives 0.29, though the three came out in the measured order. From the stack with no layer, which wasn't the check's zero, they were 0.20 V off. The measured values were interpolated or scaled from other doses, and the other elements and quantities are unchecked at this one. Measured with Ti alone, in other stacks: about +0.25 V for 1 nm of its oxide (Maeng et al., Applied Physics Letters 96, 082905, 2010).", "limits": "There is no silicon channel, gate metal or fixed charge, and the layer was put at the interface by hand. The potentials have no explicit long-range electrostatics. PET-MAD's energies favour large dipoles more than r²SCAN's do, so it probably exaggerates differences between layers. The slab's free faces can set its gap. The melt's height is fixed by an assumed volume for each oxide, which the added thickness mostly repeats.", "note": "This is one small glass. Its step scatters from glass to glass by 0.6 to 1.2 V, depending on the layer, so only the mean of many is a prediction. A state's shares are as the DFT code divides it among the atoms, and another division would give other shares.", "zero_of_the_shifts": "The blank only adds HfO₂ to HfO₂, which should shift nothing, yet its vacuum step lies 0.41 ± 0.05 V from that of the stack with no layer, for an unknown cause. So the zero of these shifts is unsure by about that much, and those from the blank were mostly more negative than the measured ones. This layer's mean shift is negative from the blank and positive from the stack with no layer, so the calculation doesn't show which way it moves a threshold.", "threshold_shift_of_all_cells_V": {"mean": -0.198, "standard_error": 0.073, "cells": 126, "mean_from_the_stack_with_no_layer": 0.211}, "r2SCAN": {"vacuum_step_hafnia_less_silica_eV": -1.698, "slab_gap_eV": 2.598, "highest_filled_state_shares": {"O": 0.96, "Si": 0.04, "Hf": 0.0, "Ti": 0.0}, "lowest_empty_state_shares": {"O": 0.21, "Si": 0.0, "Hf": 0.02, "Ti": 0.77}, "threshold_shift_V": -0.08, "largest_force_left_eV_per_angstrom": 0.106, "dopants": {"Ti": {"effective_coordination_number": 4.42, "oxygen_bond_angstrom": 1.869, "share_of_its_oxygens_on_Si": 0.28, "share_of_its_oxygens_on_Hf": 0.57}}, "Si_O_Si_bridges": 41, "oxygens_on_one_Si": 14, "O_O_bonds": 0}, "structure_from_the_learned_potentials": {"cell_angstrom": [10.5, 10.5, 30.0], "elements": "O O O Si O O Si Si O O O O O O Si O O Si Si O O O Si O O Si Si Si Si O O O Si Si O O O O O O O O O Si O Si O O O O O O Si Si Si O Si O Si O Si O O Si O Si Si O O O O O O O Hf O O O Hf O O O Hf O O O O Hf Hf Hf O Hf Hf Hf O Hf Hf O Hf O Hf Hf O O O Hf Hf O O O O O Hf O O O Hf O O O Hf Hf O Hf O Hf Hf O O O O O O O O O Hf O O O O O O O O O Ti Ti O Ti O O O O O O Ti O Ti Ti O Ti O O O O Ti O O O Ti O O O O Ti O Ti O Ti", "tags": "001010111011001110000110000011110101011110001100110011000111111100001100212122211211121222112121112111212212211112122212222121111112221122221212111111111111111111111111111111111111", "positions_angstrom": [[1.993, 1.491, 8.864], [4.124, 2.274, 7.468], [9.726, 1.405, 11.641], [9.264, 4.665, 5.943], [9.074, 9.456, 10.468], [5.684, 2.677, 5.436], [4.869, 9.963, 9.49], [3.56, 3.908, 11.268], [7.775, 0.886, 10.216], [8.797, 4.752, 7.498], [7.022, 4.764, 14.226], [0.751, 5.742, 9.677], [2.145, 7.383, 7.928], [10.11, 0.345, 8.62], [6.112, 5.314, 10.6], [8.003, 10.206, 12.878], [3.438, 3.56, 9.697], [0.971, 0.713, 7.857], [4.201, 2.12, 5.862], [4.209, 0.537, 5.5], [8.827, 8.846, 5.953], [5.452, 7.933, 12.379], [8.65, 10.413, 9.196], [0.707, 1.694, 6.574], [6.186, 9.282, 5.932], [2.077, 8.446, 6.695], [9.853, 7.606, 6.263], [4.667, 9.713, 6.32], [0.885, 7.086, 16.073], [5.093, 4.377, 11.468], [4.575, 0.856, 10.241], [6.69, 4.632, 9.242], [0.854, 7.152, 8.892], [9.379, 2.949, 11.212], [7.365, 2.613, 7.567], [3.289, 2.581, 12.157], [4.688, 10.034, 7.909], [3.883, 8.837, 10.237], [0.143, 6.215, 12.248], [1.085, 8.242, 10.086], [4.863, 5.006, 17.039], [10.065, 7.369, 7.889], [2.804, 2.816, 5.289], [7.881, 3.848, 8.484], [6.709, 2.159, 13.997], [7.781, 3.381, 13.873], [1.689, 9.894, 7.3], [1.978, 3.761, 7.566], [0.275, 3.754, 11.344], [5.217, 6.566, 10.06], [3.549, 8.567, 6.02], [7.71, 10.076, 7.956], [1.482, 8.936, 11.49], [0.91, 5.224, 11.22], [2.926, 2.761, 8.434], [8.186, 3.61, 5.27], [1.425, 3.113, 6.18], [6.195, 9.113, 10.011], [8.63, 0.19, 11.494], [8.879, 3.112, 15.052], [5.222, 8.007, 10.758], [8.353, 3.453, 12.368], [10.038, 6.421, 16.628], [10.227, 7.485, 13.152], [9.304, 6.249, 5.526], [7.235, 2.443, 5.944], [7.643, 9.903, 6.346], [7.726, 0.898, 5.654], [8.838, 3.298, 9.709], [2.484, 5.076, 11.614], [0.268, 4.088, 5.61], [0.856, 7.983, 5.711], [8.214, 4.778, 24.677], [6.664, 8.278, 20.738], [1.67, 3.025, 24.301], [1.125, 6.281, 19.044], [8.212, 1.278, 24.673], [0.198, 10.026, 22.916], [9.585, 8.275, 23.203], [4.112, 1.278, 21.037], [7.613, 1.354, 16.785], [0.196, 3.027, 22.914], [7.85, 6.62, 20.609], [0.66, 9.992, 19.338], [1.165, 8.368, 17.142], [2.921, 10.033, 22.718], [3.79, 1.823, 18.637], [1.67, 10.026, 24.304], [1.671, 6.524, 24.297], [6.921, 6.525, 24.305], [3.411, 4.106, 18.858], [2.499, 6.263, 20.628], [4.336, 8.278, 23.2], [7.685, 10.05, 20.664], [2.965, 8.278, 24.67], [5.058, 8.348, 19.294], [0.007, 8.016, 19.145], [6.738, 4.92, 20.73], [6.917, 3.025, 24.302], [7.858, 4.652, 17.153], [5.24, 5.013, 19.29], [8.124, 6.694, 17.141], [0.522, 1.277, 24.73], [6.75, 1.34, 20.955], [2.965, 4.775, 24.668], [9.584, 1.276, 23.202], [7.758, 3.11, 20.639], [5.773, 8.28, 24.73], [5.446, 3.025, 22.912], [6.321, 9.9, 15.052], [7.34, 7.446, 15.443], [2.317, 6.295, 16.109], [2.765, 2.898, 20.468], [2.923, 6.527, 22.714], [0.008, 3.818, 17.176], [5.449, 6.528, 22.915], [4.332, 1.275, 23.202], [0.524, 4.779, 24.727], [6.536, 6.707, 18.745], [8.172, 10.026, 22.719], [6.92, 10.026, 24.302], [9.582, 4.776, 23.202], [8.215, 8.276, 24.675], [6.711, 6.534, 13.54], [0.524, 8.273, 24.728], [10.477, 4.587, 19.321], [2.411, 9.858, 20.641], [9.244, 8.307, 20.87], [9.138, 6.301, 19.08], [4.076, 4.695, 21.096], [6.069, 3.034, 19.177], [8.171, 6.526, 22.719], [0.199, 6.525, 22.908], [5.772, 4.776, 24.727], [1.5, 1.227, 20.871], [2.519, 3.26, 16.318], [4.336, 4.776, 23.198], [5.77, 1.275, 24.728], [2.918, 3.022, 22.715], [2.963, 1.278, 24.678], [8.731, 0.211, 19.112], [8.168, 3.03, 22.718], [4.047, 8.509, 21.079], [5.451, 10.027, 22.909], [2.604, 8.152, 12.449], [3.356, 9.575, 18.853], [1.247, 2.28, 17.164], [10.417, 1.18, 19.662], [4.187, 10.32, 13.04], [2.728, 9.456, 16.97], [9.03, 2.98, 19.086], [9.336, 1.347, 21.139], [3.972, 6.611, 19.351], [6.06, 10.189, 19.135], [7.144, 5.911, 11.671], [8.852, 8.581, 17.847], [6.295, 1.178, 15.437], [0.542, 7.456, 14.548], [3.478, 0.83, 11.727], [7.902, 9.178, 14.421], [1.159, 2.652, 18.999], [3.904, 8.591, 13.607], [1.92, 10.488, 11.363], [9.284, 4.715, 21.043], [4.943, 1.946, 16.274], [9.118, 9.835, 15.484], [8.798, 3.176, 16.894], [4.787, 6.885, 14.525], [1.437, 4.489, 20.779], [4.45, 8.042, 17.213], [4.121, 6.563, 16.226], [8.597, 7.574, 13.363], [2.093, 0.608, 16.823], [3.115, 9.01, 15.225], [1.463, 8.067, 20.746], [8.842, 10.466, 17.232], [10.138, 1.25, 17.306], [5.302, 1.333, 19.569], [0.165, 8.873, 12.453], [4.03, 3.233, 17.233]]}, "structure_after_r2SCAN": {"cell_angstrom": [10.5, 10.5, 30.0], "elements": "O O O Si O O Si Si O O O O O O Si O O Si Si O O O Si O O Si Si Si Si O O O Si Si O O O O O O O O O Si O Si O O O O O O Si Si Si O Si O Si O Si O O Si O Si Si O O O O O O O Hf O O O Hf O O O Hf O O O O Hf Hf Hf O Hf Hf Hf O Hf Hf O Hf O Hf Hf O O O Hf Hf O O O O O Hf O O O Hf O O O Hf Hf O Hf O Hf Hf O O O O O O O O O Hf O O O O O O O O O Ti Ti O Ti O O O O O O Ti O Ti Ti O Ti O O O O Ti O O O Ti O O O O Ti O Ti O Ti", "tags": "001010111011001110000110000011110101011110001100110011000111111100001100212122211211121222112121112111212212211112122212222121111112221122221212111111111111111111111111111111111111", "positions_angstrom": [[1.993, 1.491, 8.864], [4.124, 2.274, 7.468], [9.648, 1.411, 11.681], [9.264, 4.665, 5.943], [9.025, 9.478, 10.453], [5.684, 2.677, 5.436], [4.846, 9.981, 9.485], [3.524, 3.914, 11.273], [7.745, 0.922, 10.171], [8.797, 4.752, 7.498], [6.765, 4.682, 14.075], [0.773, 5.729, 9.653], [2.145, 7.383, 7.928], [10.11, 0.345, 8.62], [6.06, 5.328, 10.531], [7.846, 10.211, 12.796], [3.429, 3.558, 9.705], [0.971, 0.713, 7.857], [4.201, 2.12, 5.862], [4.209, 0.537, 5.5], [8.827, 8.846, 5.953], [5.344, 7.904, 12.304], [8.644, 10.439, 9.179], [0.707, 1.694, 6.574], [6.186, 9.282, 5.932], [2.077, 8.446, 6.695], [9.853, 7.606, 6.263], [4.667, 9.713, 6.32], [0.661, 7.006, 15.967], [5.043, 4.444, 11.468], [4.546, 0.867, 10.242], [6.659, 4.605, 9.216], [0.854, 7.152, 8.892], [9.328, 2.945, 11.192], [7.365, 2.613, 7.567], [3.271, 2.588, 12.166], [4.688, 10.034, 7.909], [3.833, 8.855, 10.191], [0.04, 6.218, 12.147], [1.016, 8.266, 10.061], [4.63, 4.923, 16.848], [10.065, 7.369, 7.889], [2.804, 2.816, 5.289], [7.881, 3.848, 8.484], [6.501, 2.082, 13.788], [7.557, 3.323, 13.714], [1.689, 9.894, 7.3], [1.978, 3.761, 7.566], [0.223, 3.743, 11.358], [5.159, 6.566, 9.963], [3.549, 8.567, 6.02], [7.71, 10.076, 7.956], [1.384, 8.961, 11.464], [0.865, 5.208, 11.193], [2.926, 2.761, 8.434], [8.186, 3.61, 5.27], [1.425, 3.113, 6.18], [6.159, 9.114, 10.001], [8.552, 0.21, 11.458], [8.646, 3.043, 14.889], [5.158, 7.997, 10.681], [8.206, 3.458, 12.248], [9.794, 6.37, 16.51], [10.088, 7.473, 13.046], [9.304, 6.249, 5.526], [7.235, 2.443, 5.944], [7.643, 9.903, 6.346], [7.726, 0.898, 5.654], [8.852, 3.291, 9.675], [2.43, 5.064, 11.626], [0.268, 4.088, 5.61], [0.856, 7.983, 5.711], [7.886, 4.716, 24.462], [6.354, 8.211, 20.54], [1.342, 2.963, 24.086], [0.844, 6.224, 18.845], [7.884, 1.216, 24.458], [-0.129, 9.964, 22.701], [9.257, 8.213, 22.987], [3.805, 1.216, 20.821], [7.327, 1.31, 16.569], [-0.131, 2.965, 22.699], [7.545, 6.556, 20.405], [0.372, 9.942, 19.131], [0.914, 8.31, 17.003], [2.594, 9.971, 22.503], [3.523, 1.738, 18.403], [1.343, 9.964, 24.088], [1.343, 6.462, 24.082], [6.594, 6.463, 24.09], [3.148, 4.022, 18.629], [2.204, 6.214, 20.416], [4.009, 8.216, 22.984], [7.389, 9.974, 20.45], [2.637, 8.216, 24.454], [4.769, 8.286, 19.089], [-0.28, 7.961, 18.943], [6.438, 4.852, 20.528], [6.59, 2.963, 24.087], [7.6, 4.592, 16.977], [4.953, 4.943, 19.081], [7.856, 6.632, 16.98], [0.194, 1.214, 24.514], [6.452, 1.266, 20.751], [2.637, 4.713, 24.452], [9.257, 1.214, 22.987], [7.461, 3.04, 20.429], [5.446, 8.217, 24.514], [5.119, 2.962, 22.696], [6.137, 9.802, 14.926], [7.134, 7.378, 15.272], [2.083, 6.211, 16.009], [2.472, 2.838, 20.251], [2.595, 6.465, 22.498], [-0.268, 3.772, 16.978], [5.121, 6.465, 22.7], [4.004, 1.213, 22.987], [0.196, 4.716, 24.512], [6.267, 6.634, 18.546], [7.845, 9.964, 22.503], [6.592, 9.964, 24.086], [9.255, 4.714, 22.987], [7.887, 8.214, 24.46], [6.544, 6.476, 13.427], [0.196, 8.211, 24.513], [10.193, 4.533, 19.11], [2.102, 9.806, 20.432], [8.929, 8.259, 20.673], [8.86, 6.242, 18.903], [3.759, 4.619, 20.877], [5.792, 2.958, 18.968], [7.843, 6.464, 22.504], [-0.129, 6.463, 22.692], [5.445, 4.714, 24.511], [1.193, 1.18, 20.664], [2.251, 3.195, 16.105], [4.008, 4.714, 22.982], [5.443, 1.213, 24.513], [2.59, 2.959, 22.499], [2.636, 1.215, 24.462], [8.448, 0.15, 18.909], [7.841, 2.967, 22.502], [3.726, 8.445, 20.866], [5.123, 9.965, 22.694], [2.499, 8.133, 12.379], [3.08, 9.527, 18.651], [0.958, 2.235, 16.936], [10.125, 1.134, 19.441], [4.112, 10.316, 13.013], [2.457, 9.424, 16.804], [8.75, 2.906, 18.883], [9.031, 1.296, 20.924], [3.698, 6.54, 19.158], [5.782, 10.125, 18.919], [7.109, 5.955, 11.562], [8.545, 8.52, 17.678], [6.031, 1.099, 15.215], [0.368, 7.402, 14.449], [3.415, 0.835, 11.698], [7.744, 9.122, 14.276], [0.887, 2.59, 18.777], [3.795, 8.567, 13.526], [1.84, 10.505, 11.344], [8.98, 4.64, 20.831], [4.658, 1.852, 16.031], [8.968, 9.741, 15.35], [8.521, 3.108, 16.722], [4.58, 6.822, 14.388], [1.148, 4.426, 20.555], [4.23, 7.966, 17.046], [3.888, 6.492, 16.066], [8.461, 7.545, 13.245], [1.778, 0.549, 16.618], [2.92, 8.946, 15.099], [1.155, 8.016, 20.538], [8.534, 10.417, 17.044], [9.841, 1.199, 17.147], [5.022, 1.266, 19.365], [0.064, 8.883, 12.417], [3.769, 3.153, 17.013]]}, "run_times": ["melt and quench of 2 cells with the learned potential PET-MAD, 64 runs (180 atoms): 2,387 to 5,662 s each on 4 vCPUs (AMD EPYC, Intel Xeon).", "r²SCAN relaxation, 128 runs (180 atoms): 97 to 650 s each on 16 vCPUs (AMD EPYC, Intel Xeon).", "HSE06 single point, 4 runs (180 atoms): 464 to 600 s each on 16 vCPUs (AMD EPYC)."]}